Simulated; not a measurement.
{"formula": "Sc2MnFe2", "space_group": "Pmmn", "property": "magnetic ground state among collinear orders", "method": {"name": "r²SCAN", "program": "dft", "known_error": "On metals of V to Ni other than oxides and halides in our tests, it told rightly whether a magnet has a net moment or is an antiferromagnet in 82 of 96, made strong magnets' net moments 14% too large on average, and gave moments to 13 of 22 that have no magnetic order. Its competing phases and elements may have used any of our builds. Put on one zero, their energies agreed within 0.13 meV per atom in nine of ten, but about one magnetic run in fifty ended in another state."}, "notes": ["The moments are spins alone, and a site's is that within a sphere whose radius is about 0.4 of its atom's shortest bond.", "r²SCAN puts the magnetic metals Cr, Fe and Co too low in energy beside many of their compounds, so one that has been made can seem unstable, most of all where that element is among its competing phases.", "Plain r²SCAN's moments in the antiferromagnetic metals that we tested were about right where the measured ones are large, but 1 to 2 μB too high where those are about 2 μB or less. Plain r²SCAN also gives moments, small or large, to many metals that have no magnetic order."], "caution": "Some of these results are doubtful; see the notes after them.", "values": {"magnetic_order": "antiferromagnetic", "kind_of_order_is_decided_in_this_method": true, "net_moment_μB_per_formula_unit": 0.0, "site_moments_μB": {"Sc": [0.27, -0.27], "Mn": [3.31, -3.31], "Fe": [2.33, -2.33]}, "list_of_orders": [{"order": "the ground state's order (spins opposed in none of the Fe–Fe pairs at 2.41 Å, half of the Fe–Mn pairs at 2.51 Å, none of the Fe–Fe pairs at 2.66 Å and none of the Fe–Mn pairs at 4.18 Å)", "energy_meV_per_magnetic_atom": -23}, {"order": "parallel spins on Mn and Fe with Sc opposed", "energy_meV_per_magnetic_atom": 0}, {"order": "spins opposed in none of the Fe–Fe pairs at 2.41 Å, half of the Fe–Mn pairs at 2.51 Å, none of the Fe–Fe pairs at 2.66 Å and half of the Fe–Mn pairs at 4.18 Å", "energy_meV_per_magnetic_atom": 18.5}, {"order": "spins opposed in all of the Fe–Fe pairs at 2.41 Å, none of the Fe–Mn pairs at 2.51 Å, none of the Fe–Fe pairs at 2.66 Å and half of the Fe–Mn pairs at 4.18 Å", "energy_meV_per_magnetic_atom": 47}, {"order": "Fe opposed to Mn (spins opposed in none of the Fe–Fe pairs at 2.41 Å, all of the Fe–Mn pairs at 2.51 Å, none of the Fe–Fe pairs at 2.66 Å and all of the Fe–Mn pairs at 4.18 Å)", "energy_meV_per_magnetic_atom": 130}]}, "structure": {"origin_choice": 2, "cell": {"a": 5.094, "b": 8.028, "c": 4.105}, "sites": [["Sc", "4e", 0.25, 0.5507, 0.2241], ["Mn", "2a", 0.25, 0.25, 0.7775], ["Fe", "4f", 0.5123, 0.25, 0.2732]], "relaxed_in": "r²SCAN", "starting_structure": "a guess, made by putting other elements into a known structure and scaling its cell"}, "ground_state": {"method": "r²SCAN", "program": "dft", "energy_above_hull_meV_per_atom": 162}, "notes_on_the_results": {"notes": ["By their coarse meshes of k-points, the list's energies can be several meV off.", "The crystal's relaxation began in space group Immm with 5 atoms in the primitive cell, and didn't keep that symmetry.", "Spins are parallel out to 2.43 Å, and opposed in all of the Fe–Mn pairs at 2.46 Å and in none of the Fe–Fe pairs at 2.67 Å. The spins form (001) layers 2.1 Å apart, two up and two down.", "This is the lowest state found from 18 collinear starts. The list's distances and energies, per Mn or Fe atom, are from rougher runs with fewer k-points, on the structure relaxed from parallel spins. With the two compared states relaxed and with the full k-points, this state lies 63 meV per Mn or Fe atom below the state whose large Mn and Fe spins are parallel. The list leaves out further states, from +34 up.", "By our own fit to the orders' energies, the couplings compete. So a non-collinear order, which this search leaves out, may be lower.", "This order ends lower than in the list, after a relaxation that strains the crystal by up to 3.4% and shifts atoms by up to 0.12 Å."]}}